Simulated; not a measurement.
{"formula": "TiMnRhAl", "space_group": "I-4m2", "property": "band gap and magnetic moments under pressure", "method": {"name": "r²SCAN, from cells of slightly less and more volume with the shape and atoms relaxed, at 0 K", "program": "dft", "known_error": "In our tests of r²SCAN on nine mostly stiff crystals without moments, the gap's dE/d ln V was on average 1.0 eV from the measured one and its dE/dP 7 meV per GPa, though a soft crystal's error per GPa can be many times that, and those tests say nothing of a magnet's slopes."}, "notes": ["The remaining notes are on the crystal's structure and ground state.", "r²SCAN can choose the wrong magnetic order, or give one to a crystal that really has none."], "caution": "Some of these results are doubtful; see the notes after them.", "structure": {"cell": {"a": 4.413, "c": 5.89}, "sites": [["Ti", "2a", 0, 0, 0], ["Mn", "2c", 0, 0.5, 0.25], ["Rh", "2d", 0, 0.5, 0.75], ["Al", "2b", 0, 0, 0.5]], "relaxed_in": "r²SCAN", "starting_structure": "a calculated one from the Open Quantum Materials Database"}, "values": {"gap_slope_with_pressure_meV_per_GPa": -2.8, "gap_slope_with_log_volume_eV": 0.4, "least_direct_gap_slope_with_log_volume_eV": 0.66, "log_moment_slope_with_log_volume": 0.99, "hydrostatic_bulk_modulus_GPa": 146}, "ground_state": {"method": "r²SCAN", "program": "dft", "energy_above_hull_meV_per_atom": 27, "band_gap_eV": 0.13, "magnetic_order": "antiferromagnetic"}, "notes_on_the_results": {"notes": ["With 1% less and more volume (steps of 0.01 in ln V), and the shape and atoms relaxed, in the same magnetic order, the pressure changes by +1.48 and −1.43 GPa, which is a bulk modulus of 146 GPa. Each 1% of volume changes a by 0.34% and c by 0.32%.", "The r²SCAN gap changes by −4 meV when squeezed and by +4 meV when stretched, so dE/d ln V is 0.40 eV and dE/dP is −2.8 meV per GPa.", "The least direct gap changes by −6 meV when squeezed and by +7 meV when stretched, so its dE/d ln V is 0.66 eV and its dE/dP is −4.5 meV per GPa.", "The integral of the spin density's size, which is 1.02 μB per atom, changes by −1.02% when squeezed and by +0.96% when stretched, so d ln m/d ln V is 0.99.", "A slope of under 1 eV in the volume is within the method's error, so even its sign is unsure.", "The remaining notes are on the crystal's structure and ground state.", "The crystal's relaxation began in space group F-43m with 4 atoms in the primitive cell, and didn't keep that symmetry.", "Calculated moments can open a gap as narrow as this crystal's in one that is really a metal, as r²SCAN's do in TaSe₂, though a real gap may also be wider."]}, "run_times": {"this_property": ["r²SCAN relaxation in a fixed cell, 7 runs (16 atoms, 200 k-points, spin-polarised, 1 step): 17 to 20 s each on 16 vCPUs (AMD EPYC), summing to 2.1 min.", "r²SCAN single point with band energies, 3 runs (16 atoms, 200 k-points, bands at 73 k-points, spin-polarised): 25 to 26 s each on 16 vCPUs (AMD EPYC), summing to 77 s.", "Together these used 55 vCPU-minutes."]}}